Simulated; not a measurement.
{"series": "Ions by the loss of NEtMe from V(NEtMe)ₙ, in the gas", "what_changes": "the number of NEtMe ligands, n", "about": "These values are gathered from the members' own records, and the series may have further members that aren't given here. A pair of members is compared in the methods that have both. The methods disagree on it if two put it in opposite orders, each by more than any stated margin, and it's otherwise too close to tell if one is within that margin. Signs are counted likewise. A percentage is null where the mean size is within the margin. Agreement between methods doesn't show that they're right.", "quantities": [{"quantity": "the threshold at 0 K of dissociative attachment, with the electron on what is lost, in eV", "methods_and_checks": ["A threshold is the least energy that an electron has to bring for the parts at rest, with no barrier or resonance calculated, and a negative one means that the step gives out energy. Single points in PySCF, in a triple-zeta basis with diffuse functions (quadruple zeta for CCSD(T)), on ωB97X-D3(BJ) structures, with a shared spin–orbit shift and, unless the value is vertical, zero-point energy. A member may never have been made. Each ion has the lowest form that any start reached. Other isomers weren't searched for, and may lie lower. Thresholds of attachment aren't checked against measurements."], "members": [{"member": "e⁻ + V(NEtMe) → V + NEtMe⁻", "note": "The methods disagree on the spin of V: the sextet is lower in PBE0-D3(BJ) and r²SCAN-D4, by up to 0.53 eV. The relaxed V is taken as the quartet in every method.", "ωB97M-V": 2.18, "PBE0-D3(BJ)": 2.78, "r²SCAN-D4": 2.97, "B2GP-PLYP-D3(BJ)": 2.2, "CCSD(T)": 2.35}, {"member": "e⁻ + V(NEtMe)2 → V(NEtMe) + NEtMe⁻", "note": "V(NEtMe)2 has 2 further V–C contacts at a bonding distance (2.55 Å).", "ωB97M-V": 2.72, "PBE0-D3(BJ)": 2.58, "r²SCAN-D4": 2.51, "B2GP-PLYP-D3(BJ)": 2.76}, {"member": "e⁻ + V(NEtMe)3 → V(NEtMe)2 + NEtMe⁻", "note": "V(NEtMe)2 has 2 further V–C contacts at a bonding distance (2.55 Å).", "ωB97M-V": 2.42, "PBE0-D3(BJ)": 2.51, "r²SCAN-D4": 2.62, "B2GP-PLYP-D3(BJ)": 2.63}, {"member": "e⁻ + V(NEtMe)4 → V(NEtMe)3 + NEtMe⁻", "ωB97M-V": 2.2, "PBE0-D3(BJ)": 2.29, "r²SCAN-D4": 2.43, "B2GP-PLYP-D3(BJ)": 2.7}], "agreement": {"margin": 0.05, "all methods": {"on_each_member's_sign": {"agree": 4, "disagree": 0}, "on_each_pair's_order": {"agree": 1, "disagree": 5}}, "PBE0-D3(BJ) against ωB97M-V": {"on_each_member's_sign": {"agree": 4, "disagree": 0}, "on_each_pair's_order": {"agree": 3, "disagree": 2, "too_close_to_tell": 1}, "mean_difference": 0.16, "mean_absolute_difference_as_percent_of_the_mean_size": 9.7, "mean_absolute_difference_in_changes_between_members_as_percent_of_their_mean_size": 120.7}, "r²SCAN-D4 against ωB97M-V": {"on_each_member's_sign": {"agree": 4, "disagree": 0}, "on_each_pair's_order": {"agree": 2, "disagree": 3, "too_close_to_tell": 1}, "mean_difference": 0.252, "mean_absolute_difference_as_percent_of_the_mean_size": 15.0, "mean_absolute_difference_in_changes_between_members_as_percent_of_their_mean_size": 164.7}, "B2GP-PLYP-D3(BJ) against ωB97M-V": {"on_each_member's_sign": {"agree": 4, "disagree": 0}, "on_each_pair's_order": {"agree": 4, "disagree": 1, "too_close_to_tell": 1}, "mean_difference": 0.192, "mean_absolute_difference_as_percent_of_the_mean_size": 8.1, "mean_absolute_difference_in_changes_between_members_as_percent_of_their_mean_size": 87.5}}}, {"quantity": "the threshold at 0 K of dissociative ionisation, in eV", "methods_and_checks": ["A threshold is the least energy that an electron has to bring for the parts at rest, with no barrier or resonance calculated, and a negative one means that the step gives out energy. Single points in PySCF, in a triple-zeta basis with diffuse functions (quadruple zeta for CCSD(T)), on ωB97X-D3(BJ) structures, with a shared spin–orbit shift and, unless the value is vertical, zero-point energy. A member may never have been made. Each ion has the lowest form that any start reached. Other isomers weren't searched for, and may lie lower. The check that follows covers only the members that are marked as within it. On 16 measured thresholds of dissociative ionisation (of halomethanes, three hydrides and three carbonyls), ωB97M-V is off by a mean of 0.25 eV (2.1%), which passes the limit of 3% that was set beforehand, as do its trends."], "members": [{"member": "e⁻ + V(NEtMe) → V⁺ + NEtMe + 2 e⁻", "note": "ωB97M-V is 0.47 eV from CCSD(T) for this value, so the main value is unsure.", "ωB97M-V": 9.37, "PBE0-D3(BJ)": 9.64, "r²SCAN-D4": 9.85, "B2GP-PLYP-D3(BJ)": 9.45, "CCSD(T)": 9.84}, {"member": "e⁻ + V(NEtMe)2 → V(NEtMe)⁺ (rearranged) + NEtMe + 2 e⁻", "note": "V(NEtMe)2 has 2 further V–C contacts at a bonding distance (2.55 Å). V(NEtMe)⁺ has 1 new V–C contact at a bonding distance (2.46 Å). So this value isn't comparable with an intact ion's.", "ωB97M-V": 9.05, "PBE0-D3(BJ)": 8.94, "r²SCAN-D4": 8.9, "B2GP-PLYP-D3(BJ)": 9.07}, {"member": "e⁻ + V(NEtMe)3 → V(NEtMe)2⁺ + NEtMe + 2 e⁻", "ωB97M-V": 8.77, "PBE0-D3(BJ)": 8.64, "r²SCAN-D4": 8.58, "B2GP-PLYP-D3(BJ)": 8.73}, {"member": "e⁻ + V(NEtMe)4 → V(NEtMe)3⁺ (rearranged) + NEtMe + 2 e⁻", "note": "V(NEtMe)3⁺ has 1 new V–C contact at a bonding distance (2.44 Å). So this value isn't comparable with an intact ion's. In the reference determinant of B2GP-PLYP-D3(BJ), V(NEtMe)3⁺ is a mixture of spins (⟨S²⟩ is 1.00, against 0.75 for a pure doublet), which makes B2GP-PLYP-D3(BJ) less sure.", "ωB97M-V": 8.6, "PBE0-D3(BJ)": 8.45, "r²SCAN-D4": 8.32, "B2GP-PLYP-D3(BJ)": 8.63}], "agreement": {"margin": 0.05, "all methods": {"on_each_member's_sign": {"agree": 4, "disagree": 0}, "on_each_pair's_order": {"agree": 6, "disagree": 0}}, "PBE0-D3(BJ) against ωB97M-V": {"on_each_member's_sign": {"agree": 4, "disagree": 0}, "on_each_pair's_order": {"agree": 6, "disagree": 0}, "mean_difference": -0.03, "mean_absolute_difference_as_percent_of_the_mean_size": 1.8, "mean_absolute_difference_in_changes_between_members_as_percent_of_their_mean_size": 49.4}, "r²SCAN-D4 against ωB97M-V": {"on_each_member's_sign": {"agree": 4, "disagree": 0}, "on_each_pair's_order": {"agree": 6, "disagree": 0}, "mean_difference": -0.035, "mean_absolute_difference_as_percent_of_the_mean_size": 3.1, "mean_absolute_difference_in_changes_between_members_as_percent_of_their_mean_size": 89.6}, "B2GP-PLYP-D3(BJ) against ωB97M-V": {"on_each_member's_sign": {"agree": 4, "disagree": 0}, "on_each_pair's_order": {"agree": 6, "disagree": 0}, "mean_difference": 0.0225, "mean_absolute_difference_as_percent_of_the_mean_size": 0.5, "mean_absolute_difference_in_changes_between_members_as_percent_of_their_mean_size": 14.3}}}, {"quantity": "the threshold at 0 K of dissociative attachment, with the electron on what remains, in eV", "methods_and_checks": ["A threshold is the least energy that an electron has to bring for the parts at rest, with no barrier or resonance calculated, and a negative one means that the step gives out energy. Single points in PySCF, in a triple-zeta basis with diffuse functions (quadruple zeta for CCSD(T)), on ωB97X-D3(BJ) structures, with a shared spin–orbit shift and, unless the value is vertical, zero-point energy. A member may never have been made. Each ion has the lowest form that any start reached. Other isomers weren't searched for, and may lie lower. Thresholds of attachment aren't checked against measurements."], "members": [{"member": "e⁻ + V(NEtMe) → V⁻ + NEtMe", "ωB97M-V": 2.29, "PBE0-D3(BJ)": 2.48, "r²SCAN-D4": 2.56, "B2GP-PLYP-D3(BJ)": 2.45, "CCSD(T)": 2.61}, {"member": "e⁻ + V(NEtMe)2 → V(NEtMe)⁻ + NEtMe", "note": "V(NEtMe)2 has 2 further V–C contacts at a bonding distance (2.55 Å).", "ωB97M-V": 2.63, "PBE0-D3(BJ)": 2.65, "r²SCAN-D4": 2.66, "B2GP-PLYP-D3(BJ)": 2.76}, {"member": "e⁻ + V(NEtMe)3 → V(NEtMe)2⁻ + NEtMe", "ωB97M-V": 2.77, "PBE0-D3(BJ)": 2.62, "r²SCAN-D4": 2.71, "B2GP-PLYP-D3(BJ)": 2.97}, {"member": "e⁻ + V(NEtMe)4 → V(NEtMe)3⁻ + NEtMe", "ωB97M-V": 2.05, "PBE0-D3(BJ)": 2.14, "r²SCAN-D4": 2.47, "B2GP-PLYP-D3(BJ)": 2.72}], "agreement": {"margin": 0.05, "all methods": {"on_each_member's_sign": {"agree": 4, "disagree": 0}, "on_each_pair's_order": {"agree": 3, "disagree": 1, "too_close_to_tell": 2}}, "PBE0-D3(BJ) against ωB97M-V": {"on_each_member's_sign": {"agree": 4, "disagree": 0}, "on_each_pair's_order": {"agree": 5, "disagree": 0, "too_close_to_tell": 1}, "mean_difference": 0.0375, "mean_absolute_difference_as_percent_of_the_mean_size": 4.6, "mean_absolute_difference_in_changes_between_members_as_percent_of_their_mean_size": 43.6}, "r²SCAN-D4 against ωB97M-V": {"on_each_member's_sign": {"agree": 4, "disagree": 0}, "on_each_pair's_order": {"agree": 5, "disagree": 0, "too_close_to_tell": 1}, "mean_difference": 0.165, "mean_absolute_difference_as_percent_of_the_mean_size": 8.0, "mean_absolute_difference_in_changes_between_members_as_percent_of_their_mean_size": 67.2}, "B2GP-PLYP-D3(BJ) against ωB97M-V": {"on_each_member's_sign": {"agree": 4, "disagree": 0}, "on_each_pair's_order": {"agree": 4, "disagree": 1, "too_close_to_tell": 1}, "mean_difference": 0.29, "mean_absolute_difference_as_percent_of_the_mean_size": 11.9, "mean_absolute_difference_in_changes_between_members_as_percent_of_their_mean_size": 66.4}}}]}